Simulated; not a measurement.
{"formula": "Mg4CoZn", "space_group": "I4/mcm", "property": "altermagnetism and spin splitting", "method": {"name": "r²SCAN", "program": "dft", "known_error": "Its classing of a given order agreed with a second analysis for all 137 antiferromagnets in our tests, so it is as sure as the calculated order and structure."}, "notes": ["In the calculated order, spins are opposed in all of the Co–Co pairs at 4.50 Å and in none at 5.52 Å. The real crystal's pattern can be another.", "The remaining notes are on the crystal's structure and ground state.", "r²SCAN puts the magnetic metals Cr, Fe and Co too low in energy beside many of their compounds, so one that has been made can seem unstable, most of all where that element is among its competing phases.", "r²SCAN can give a metal moments that are too large, or that the real one lacks, and can choose the wrong order."], "structure": {"cell": {"a": 6.367, "c": 11.038}, "sites": [["Mg", "16l", 0.1744, 0.6744, 0.1365], ["Co", "4a", 0, 0, 0.25], ["Zn", "4c", 0, 0, 0]], "relaxed_in": "r²SCAN", "starting_structure": "a calculated one from the Alexandria database"}, "values": {"is_altermagnet": false, "largest_spin_moment_within_a_sphere_μB": 1.43}, "ground_state": {"method": "r²SCAN", "program": "dft", "energy_above_hull_meV_per_atom": 115, "magnetic_order": "antiferromagnetic"}, "notes_on_the_results": {"notes": ["It isn't an altermagnet, since a translation takes one spin's atoms to the other's, which makes the two spins' bands the same at every k-point. None of the orders that were searched is one."]}}